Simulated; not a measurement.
{"formula": "C16H16N6O12", "space_group": "P-1", "property": "Bader charges", "method": {"name": "r²SCAN+rVV10, with Bader's analysis of the density", "program": "our DFT code", "known_error": "In our tests on over 100 crystals, our DFT code's and VASP's mean charges of an element differed by 0.01 e in the median, and by about 0.3 e at most, in perchlorates, where our DFT code's match a calculation with all the electrons."}, "notes": ["Sites are numbered by element in the order of the structure's list, and are given only where an element's atoms differ by 0.05 e or more.", "A Bader charge is not an oxidation state: in a salt it's usually smaller, and in an alloy it also counts how the atoms share the space.", "Our own script averages the atoms' charges, and gives any maximum of the density on a bond between two like atoms of a non-metal or metalloid to those atoms.", "The remaining notes are on the crystal's structure and ground state.", "In a crystal of molecules, the gap in r²SCAN+rVV10 was typically 35 to 45% narrower than by G₀W₀ in our tests."], "values": {"mean_charges_e": {"C": 0.34, "H": 0.27, "O": -0.75, "N": -0.13}, "charges_of_unlike_sites_e": {"C1": 0.3, "C2": 1.79, "C3": 0.01, "C4": 0.01, "C5": 0.25, "C6": 0.01, "C7": 0.06, "C8": 0.25, "H1": 0.09, "H2": 0.53, "H3": 0.09, "H4": 0.53, "H5": 0.16, "H6": 0.47, "H7": 0.16, "H8": 0.16, "O1": -1.27, "O2": -1.28, "O3": -0.46, "O4": -0.5, "O5": -0.47, "O6": -0.5, "N1": -1.17, "N2": 0.4, "N3": 0.39}, "mean_basin_volumes_Å3": {"C": 8.5, "H": 4.5, "O": 16.9, "N": 9.0}}, "structure": {"cell": {"a": 6.453, "b": 7.677, "c": 10.39, "alpha": 94.96, "beta": 107.49, "gamma": 97.6}, "sites": [["C", "2i", 0.0053, 0.4342, 0.0508], ["C", "2i", 0.1305, 0.9739, 0.2823], ["C", "2i", 0.2052, 0.8505, 0.5052], ["C", "2i", 0.217, 0.9974, 0.4364], ["C", "2i", 0.2814, 0.8756, 0.6464], ["C", "2i", 0.3061, 0.1655, 0.5087], ["C", "2i", 0.3722, 0.0402, 0.7219], ["C", "2i", 0.3833, 0.1826, 0.6499], ["H", "2i", 0.0694, 0.5004, 0.1552], ["H", "2i", 0.0788, 0.2392, 0.9312], ["H", "2i", 0.1572, 0.6414, 0.9645], ["H", "2i", 0.1489, 0.2145, 0.1004], ["H", "2i", 0.1377, 0.7195, 0.4489], ["H", "2i", 0.3065, 0.368, 0.0493], ["H", "2i", 0.3133, 0.2801, 0.4552], ["H", "2i", 0.433, 0.0566, 0.8317], ["O", "2i", 0.0949, 0.8174, 0.2243], ["O", "2i", 0.1, 0.1115, 0.2277], ["O", "2i", 0.1434, 0.5874, 0.6594], ["O", "2i", 0.3797, 0.7427, 0.8409], ["O", "2i", 0.4467, 0.5289, 0.3311], ["O", "2i", 0.4973, 0.6243, 0.1507], ["N", "2i", 0.1487, 0.3053, 0.0314], ["N", "2i", 0.2662, 0.7236, 0.7207], ["N", "2i", 0.4865, 0.356, 0.7278]], "relaxed_in": "r²SCAN+rVV10", "starting_structure": "a measured one from the Crystallography Open Database"}, "ground_state": {"method": "r²SCAN+rVV10", "program": "our DFT code", "energy_above_hull_meV_per_atom": 425, "magnetic_order": "none"}, "notes_on_the_results": {"notes": ["The basins leave out 3% of the cell, where the density is under 0.001 electrons per bohr³.", "The remaining notes are on the crystal's structure and ground state.", "Its volume ends 6% smaller than in the measured structure from which it began. The calculation leaves out thermal and zero-point expansion."]}, "run_times": {"this_property": ["Our DFT code, r²SCAN+rVV10 single point with Bader charges (50 atoms, 90 k-points): 34 s on 16 vCPUs (AMD EPYC)."]}}